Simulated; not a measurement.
{"formula": "Zr2Ru5GaSi2", "space_group": "P4/mbm", "property": "orbital make-up of the electronic states", "method": {"name": "r²SCAN, with Löwdin's projections of the states", "program": "our DFT code", "known_error": "In our tests on 61 crystals, our DFT code and VASP agreed within 0.05 eV on a centre and 1 point on a share nine times in ten, but another choice of orbitals often changes a share by 10 to 60% of itself, and typically moves a centre by 0.1 eV, or by 0.3 for an early metal's d and 0.7 for a metal's p."}, "notes": ["Our DFT code projects the states on free atoms' orbitals, made orthogonal by Löwdin's method, and our own script averages over energy, so counts and shares are approximate.", "A shell's centre is the mean energy of the middle 80% of its filled states, over all its element's atoms, and its marks are the means around their 10% and 90% points. Its count includes its share of the bonds, so a formally empty shell has one too.", "Energies are from the Fermi level, and states are counted down to −12 eV, or −17 for Zr 4d, Ga 4s, Ga 4p and Si 3p. A shell may have gaps between its marks, so its centre is a mean and needn't be a level. Weight in a distant band can pull a mark far out, and the centre too.", "Densities of states are of both spins, and are converged to about 5%, except beside narrow peaks and in dips. Those at the Fermi level are averaged over about 0.1 eV, so beside a steep edge they take in its tail.", "The rest of the states lies in shells that aren't named, such as most elements' outer s, or in no orbital, as between the atoms. Most metals' empty p shells aren't projected on, so their neighbours' counts and shares take in part of that weight."], "values": {"filled_shells": {"Zr 4d": {"electrons_per_atom": 2.8, "centre_eV": -2.62, "lower_mark_eV": -5.7, "upper_mark_eV": -0.6}, "Ru 4d": {"electrons_per_atom": 7.5, "centre_eV": -2.6, "lower_mark_eV": -5.2, "upper_mark_eV": -0.8}, "Ga 4s": {"electrons_per_atom": 1.1, "centre_eV": -7.06, "lower_mark_eV": -8.1, "upper_mark_eV": -4.4}, "Ga 4p": {"electrons_per_atom": 2.2, "centre_eV": -3.15, "lower_mark_eV": -6.1, "upper_mark_eV": -1.0}, "Si 3p": {"electrons_per_atom": 2.6, "centre_eV": -4.52, "lower_mark_eV": -6.3, "upper_mark_eV": -1.9}}, "states_at_the_fermi_level_per_eV_per_atom": 0.34, "mean_states_per_eV_per_atom_in_ranges_from_the_fermi_level": {"−1.5 to 0 eV": 0.85, "−0.3 to 0 eV": 0.39, "0 to 0.3 eV": 0.35, "0 to 1.5 eV": 0.48}, "shares_at_the_fermi_level_percent": {"Ru 4d": 60, "Zr 4d": 18, "Si 3p": 6, "Ga 4p": 3, "the rest": 12}, "states_at_the_fermi_level_per_eV_per_atom_of_its_element": {"Zr 4d": 0.31, "Ru 4d": 0.41, "Ga 4s": 0.012, "Ga 4p": 0.095, "Si 3p": 0.1}}, "structure": {"cell": {"a": 9.694, "c": 3.19}, "sites": [["Zr", "4g", 0.1735, 0.6735, 0], ["Ru", "2c", 0, 0.5, 0.5], ["Ru", "8j", 0.0664, 0.2069, 0.5], ["Ga", "2a", 0, 0, 0], ["Si", "4g", 0.3721, 0.8721, 0]], "relaxed_in": "r²SCAN", "starting_structure": "a calculated one from the Alexandria database"}, "ground_state": {"method": "r²SCAN", "program": "our DFT code", "energy_above_hull_meV_per_atom": 0, "magnetic_order": "none"}, "notes_on_the_results": {"notes": ["Within 1.5 eV of the Fermi level the density of states, per eV and atom and averaged over about 0.1 eV, is highest (1.41) at the lower end of that range. Within 1.5 eV of the Fermi level it is lowest (0.20) at +0.65 eV."]}, "run_times": {"this_property": ["Our DFT code, r²SCAN single point with density of states (20 atoms, 176 k-points, 1,029-point k-mesh for the density of states): 56 s on 16 vCPUs (Intel Xeon)."]}}